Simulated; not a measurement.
{"material": "amorphous SiO₂/largely crystalline HfO₂ with an oxide layer of 75% Lu and 25% Al", "family": "dipole layers between amorphous silica and largely crystalline hafnia", "design": {"dopant": "Al", "codopant": "Lu", "share": 75}, "added_cations_1e14_per_cm2": {"Al": 1.81, "Lu": 5.44}, "method": "Learned potentials made this structure. NEP89 quenched the two films, and PET-MAD relaxed them, and then, with every mass set to 25 u, melted the middle of the stack at 5000 K, held it at 3200 K for 4.5 ps, cooled it to 1400 K in 9 ps and then to 100 K, and relaxed it. r²SCAN at 500 eV (PAW, Γ point, dipole correction) then relaxed it for up to 12 steps, towards 0.12 eV/Å. Atoms tagged 0 stayed where the potentials put them, and those tagged 2 moved as one body. The undoped stacks' and crystalline oxides' values were calculated beforehand in the DFT code, with the same PAW files. A threshold shift is the vacuum step of a blank, which is the same stack with a layer of HfO₂, less this stack's.", "check_against_measurements": "This method missed its check: for six elements, differences between mean shifts were 0.32 V off, where 0.25 was allowed and predicting no change gives 0.44. That supports a large change's direction, and not its size. The other quantities are unchecked. Measured with Al alone, in other stacks: +40 mV for each 10¹⁴/cm² (Suarez-Segovia et al., IEEE Electron Device Letters), and +0.12 V for 0.56 nm of its oxide (Zheng et al., IEEE Transactions on Electron Devices, 2022). No measured shift was compared for Lu.", "limits": "There is no silicon channel, gate metal or fixed charge, and the layer was put at the interface by hand. The potentials have no explicit long-range electrostatics. PET-MAD's energies favour large dipoles more than r²SCAN's do, so it probably exaggerates differences between layers. The slab's free faces can set its gap. The melt's height is fixed by an assumed volume for each oxide, which the added thickness mostly repeats.", "note": "This is one small glass. Its step scatters from glass to glass by 0.6 to 1.2 V, depending on the layer, so only the mean of many is a prediction. A state's shares are as the DFT code divides it among the atoms, and another division would give other shares.", "zero_of_the_shifts": "The blank only adds HfO₂ to HfO₂, which should shift nothing, yet its vacuum step lies 0.26 ± 0.05 V from that of the stack with no layer, for an unknown cause. So the zero of these shifts is unsure by about that much, and those from the blank were mostly more negative than the measured ones. This layer's mean shift is negative from the blank and positive from the stack with no layer, so the calculation doesn't show which way it moves a threshold.", "threshold_shift_of_all_cells_V": {"mean": -0.116, "standard_error": 0.075, "cells": 128, "mean_from_the_stack_with_no_layer": 0.149}, "r2SCAN": {"vacuum_step_hafnia_less_silica_eV": -0.719, "slab_gap_eV": 4.017, "highest_filled_state_shares": {"Si": 0.0, "O": 0.94, "Hf": 0.04, "Lu": 0.02, "Al": 0.0}, "lowest_empty_state_shares": {"Si": 0.0, "O": 0.39, "Hf": 0.59, "Lu": 0.01, "Al": 0.0}, "threshold_shift_V": 0.098, "largest_force_left_eV_per_angstrom": 0.066, "dopants": {"Al": {"effective_coordination_number": 3.94, "oxygen_bond_angstrom": 1.753, "share_of_its_oxygens_on_Si": 0.88, "share_of_its_oxygens_on_Hf": 0.0}, "Lu": {"effective_coordination_number": 5.48, "oxygen_bond_angstrom": 2.239, "share_of_its_oxygens_on_Si": 0.43, "share_of_its_oxygens_on_Hf": 0.64}}, "Si_O_Si_bridges": 38, "oxygens_on_one_Si": 19, "O_O_bonds": 0}, "structure_from_the_learned_potentials": {"cell_angstrom": [10.5, 10.5, 29.0], "elements": "Si O O Si Si O O O O Si O O O Si O Si O Si O O O O Si O Si Si Si Si O O Si O O O Si Si Si Si O O O O Si O O O Si O O O O O O O O Si O O O O O O O O O Si O Si O Si O Si O O O Hf O O Hf O Hf Hf Hf O O Hf Hf O Hf O O O Hf O Hf O O O O O Hf Hf O O Hf O Hf O O O O O O Hf Hf O O Hf O O O O O Hf O Hf O O O Hf O Hf O O O Hf Hf O O Hf O O O O O O O Lu O O Al O O Al O O Lu O O Lu Lu Lu Lu O", "tags": "01111010111010101101110001110011001101001000010100111111110111100010000121221121212121122221121111212221221111211112212212112222221221121211212111111111111111111111", "positions_angstrom": [[6.169, 8.598, 8.461], [8.582, 1.213, 12.45], [9.75, 3.13, 9.801], [9.644, 0.52, 11.568], [5.884, 10.06, 15.323], [3.147, 6.063, 6.702], [1.728, 7.345, 11.412], [7.966, 6.501, 5.958], [5.356, 8.073, 9.744], [7.705, 5.894, 11.601], [0.017, 0.069, 15.024], [3.481, 0.656, 8.121], [6.129, 8.536, 14.615], [1.668, 5.991, 7.392], [6.416, 9.023, 11.926], [1.436, 3.488, 6.093], [5.288, 5.836, 16.52], [9.655, 9.201, 14.937], [7.749, 8.847, 8.652], [0.063, 4.784, 14.361], [4.984, 1.182, 10.149], [0.519, 0.021, 12.068], [9.06, 3.06, 6.438], [9.16, 4.525, 7.083], [2.323, 1.757, 8.309], [10.151, 4.193, 10.96], [5.736, 4.052, 12.42], [0.887, 6.975, 10.104], [2.502, 4.258, 5.08], [5.231, 5.897, 5.302], [8.789, 7.819, 9.368], [4.536, 0.47, 15.198], [0.892, 1.212, 8.831], [1.892, 6.64, 8.872], [5.077, 8.477, 11.275], [1.224, 3.906, 13.546], [6.396, 6.218, 6.446], [1.915, 8.054, 15.146], [6.425, 4.864, 7.383], [9.197, 1.808, 7.472], [8.876, 4.746, 11.861], [5.918, 7.503, 7.301], [6.14, 3.351, 6.806], [2.119, 2.193, 6.757], [5.834, 2.175, 7.875], [2.905, 2.664, 9.571], [3.899, 4.96, 5.729], [4.359, 7.211, 12.136], [10.445, 3.09, 5.498], [4.702, 3.563, 6.057], [2.432, 8.524, 13.632], [2.966, 1.409, 12.028], [0.176, 5.552, 10.322], [0.635, 3.548, 12.042], [6.431, 4.997, 11.264], [3.806, 2.104, 10.877], [4.581, 3.326, 11.612], [9.239, 0.604, 10.003], [7.493, 2.953, 5.923], [5.362, 5.046, 13.635], [7.997, 7.022, 10.525], [10.272, 8.192, 9.957], [1.329, 2.466, 14.294], [9.209, 6.753, 8.29], [0.376, 6.528, 6.471], [5.028, 0.92, 8.54], [8.871, 8.992, 13.544], [9.854, 1.72, 8.954], [5.696, 10.062, 8.04], [9.309, 6.097, 6.841], [1.32, 4.409, 7.452], [2.944, 8.041, 12.159], [7.29, 10.056, 22.103], [7.371, 7.909, 18.469], [2.037, 2.321, 23.868], [5.541, 3.692, 22.393], [9.34, 6.129, 20.118], [2.136, 0.849, 19.685], [3.792, 6.276, 23.496], [5.183, 6.109, 19.524], [2.04, 3.691, 22.395], [4.141, 1.962, 16.615], [9.04, 8.943, 22.396], [5.412, 3.507, 20.233], [5.543, 5.131, 23.919], [0.041, 5.899, 16.206], [2.368, 10.028, 17.918], [7.289, 7.531, 21.911], [0.292, 6.278, 23.496], [0.287, 7.53, 21.911], [9.04, 7.572, 23.869], [3.662, 3.33, 18.255], [3.891, 2.038, 19.809], [5.542, 10.381, 23.918], [0.229, 4.869, 19.274], [0.244, 4.164, 17.297], [9.363, 3.312, 20.077], [10.056, 1.261, 18.167], [2.037, 7.571, 23.871], [5.481, 0.929, 20.211], [2.039, 8.942, 22.397], [7.292, 6.277, 23.495], [3.785, 7.53, 21.912], [0.27, 7.9, 15.069], [0.29, 1.028, 23.493], [0.29, 10.055, 22.105], [0.418, 1.814, 19.886], [7.283, 4.856, 18.796], [2.078, 8.714, 20.352], [3.644, 9.322, 11.404], [0.286, 2.279, 21.909], [5.452, 8.572, 20.353], [1.597, 3.44, 20.077], [0.352, 7.791, 19.766], [3.914, 5.305, 14.914], [9.04, 10.381, 23.919], [3.784, 2.279, 21.91], [3.631, 7.342, 19.856], [0.292, 4.807, 22.106], [2.041, 10.38, 23.92], [7.07, 0.457, 14.734], [5.538, 2.322, 23.864], [0.59, 9.19, 18.268], [7.323, 6.55, 19.886], [2.043, 5.129, 23.92], [3.791, 1.028, 23.494], [9.037, 2.322, 23.865], [3.79, 4.806, 22.106], [5.538, 7.572, 23.867], [9.04, 3.693, 22.393], [2.527, 4.814, 13.493], [7.291, 1.029, 23.492], [3.79, 10.055, 22.106], [0.039, 6.648, 18.0], [3.783, 3.559, 15.564], [5.54, 8.943, 22.395], [5.361, 4.528, 18.168], [7.286, 2.282, 21.908], [3.798, 8.595, 18.334], [5.72, 9.888, 18.882], [9.041, 5.131, 23.919], [9.24, 8.925, 20.242], [7.291, 4.808, 22.103], [2.403, 9.245, 16.033], [8.827, 2.687, 14.972], [6.007, 2.692, 17.518], [2.171, 1.294, 16.767], [8.393, 4.603, 14.214], [8.573, 5.965, 15.836], [6.048, 9.509, 16.844], [7.784, 1.757, 13.902], [7.622, 6.589, 13.064], [2.266, 6.54, 15.612], [7.282, 8.357, 13.268], [7.465, 0.408, 18.822], [6.866, 3.133, 13.189], [1.958, 0.542, 13.572], [1.834, 6.165, 19.748], [8.694, 8.885, 16.198], [7.196, 2.393, 19.545], [6.928, 7.414, 16.451], [0.147, 2.058, 16.175], [8.995, 9.718, 18.176], [4.196, 0.617, 18.179]]}, "structure_after_r2SCAN": {"cell_angstrom": [10.5, 10.5, 29.0], "elements": "Si O O Si Si O O O O Si O O O Si O Si O Si O O O O Si O Si Si Si Si O O Si O O O Si Si Si Si O O O O Si O O O Si O O O O O O O O Si O O O O O O O O O Si O Si O Si O Si O O O Hf O O Hf O Hf Hf Hf O O Hf Hf O Hf O O O Hf O Hf O O O O O Hf Hf O O Hf O Hf O O O O O O Hf Hf O O Hf O O O O O Hf O Hf O O O Hf O Hf O O O Hf Hf O O Hf O O O O O O O Lu O O Al O O Al O O Lu O O Lu Lu Lu Lu O", "tags": "01111010111010101101110001110011001101001000010100111111110111100010000121221121212121122221121111212221221111211112212212112222221221121211212111111111111111111111", "positions_angstrom": [[6.169, 8.598, 8.461], [8.542, 1.317, 12.418], [9.675, 3.151, 9.735], [9.646, 0.567, 11.629], [5.597, 10.125, 15.154], [3.147, 6.063, 6.702], [1.642, 7.267, 11.419], [7.966, 6.501, 5.958], [5.304, 8.046, 9.693], [7.584, 5.956, 11.543], [-0.244, 0.152, 15.023], [3.481, 0.656, 8.121], [5.899, 8.603, 14.47], [1.668, 5.991, 7.392], [6.268, 9.125, 11.825], [1.436, 3.488, 6.093], [5.02, 5.919, 16.424], [9.445, 9.278, 14.835], [7.749, 8.847, 8.652], [-0.155, 4.849, 14.273], [4.953, 1.194, 10.15], [0.505, 0.089, 12.192], [9.06, 3.06, 6.438], [9.16, 4.525, 7.083], [2.323, 1.757, 8.309], [10.02, 4.222, 10.898], [5.589, 4.141, 12.338], [0.846, 6.957, 10.077], [2.502, 4.258, 5.08], [5.231, 5.897, 5.302], [8.795, 7.836, 9.354], [4.214, 0.506, 15.002], [0.892, 1.212, 8.831], [1.892, 6.64, 8.872], [4.954, 8.507, 11.191], [1.032, 3.987, 13.481], [6.396, 6.218, 6.446], [1.697, 8.085, 15.039], [6.425, 4.864, 7.383], [9.197, 1.808, 7.472], [8.733, 4.786, 11.774], [5.918, 7.503, 7.301], [6.14, 3.351, 6.806], [2.119, 2.193, 6.757], [5.834, 2.175, 7.875], [2.868, 2.653, 9.574], [3.899, 4.96, 5.729], [4.284, 7.255, 12.098], [10.445, 3.09, 5.498], [4.702, 3.563, 6.057], [2.344, 8.49, 13.573], [2.98, 1.39, 12.085], [0.083, 5.559, 10.247], [0.49, 3.574, 11.985], [6.284, 5.103, 11.194], [3.752, 2.09, 10.888], [4.445, 3.403, 11.537], [9.285, 0.612, 10.042], [7.493, 2.953, 5.923], [5.213, 5.107, 13.576], [7.961, 7.078, 10.496], [10.277, 8.213, 9.92], [1.159, 2.573, 14.258], [9.209, 6.753, 8.29], [0.376, 6.528, 6.471], [5.028, 0.92, 8.54], [8.69, 9.11, 13.415], [9.854, 1.72, 8.954], [5.696, 10.062, 8.04], [9.309, 6.097, 6.841], [1.32, 4.409, 7.452], [2.844, 8.044, 12.096], [6.944, 10.073, 21.983], [7.04, 7.977, 18.328], [1.69, 2.338, 23.748], [5.194, 3.709, 22.273], [9.004, 6.177, 19.978], [1.815, 0.906, 19.531], [3.446, 6.293, 23.376], [4.844, 6.16, 19.404], [1.694, 3.708, 22.275], [3.909, 2.038, 16.506], [8.693, 8.959, 22.276], [5.075, 3.547, 20.108], [5.196, 5.147, 23.799], [-0.2, 5.969, 16.11], [2.056, 10.104, 17.774], [6.942, 7.547, 21.791], [-0.054, 6.294, 23.376], [-0.059, 7.546, 21.791], [8.694, 7.589, 23.749], [3.361, 3.366, 18.113], [3.575, 2.075, 19.69], [5.196, 10.398, 23.798], [-0.085, 4.918, 19.166], [-0.024, 4.23, 17.19], [9.03, 3.339, 19.96], [9.767, 1.322, 18.044], [1.691, 7.588, 23.751], [5.155, 0.957, 20.093], [1.693, 8.958, 22.277], [6.946, 6.294, 23.375], [3.438, 7.546, 21.792], [0.051, 7.972, 14.935], [-0.056, 1.045, 23.373], [-0.056, 10.072, 21.985], [0.094, 1.849, 19.785], [6.956, 4.911, 18.7], [1.743, 8.75, 20.239], [3.488, 9.296, 11.248], [-0.06, 2.296, 21.789], [5.114, 8.612, 20.221], [1.269, 3.471, 19.97], [0.02, 7.848, 19.645], [3.718, 5.383, 14.806], [8.694, 10.397, 23.799], [3.437, 2.296, 21.79], [3.297, 7.405, 19.733], [-0.054, 4.823, 21.986], [1.694, 10.396, 23.8], [6.76, 0.552, 14.566], [5.191, 2.339, 23.744], [0.284, 9.252, 18.147], [6.998, 6.626, 19.765], [1.697, 5.146, 23.8], [3.444, 1.045, 23.374], [8.691, 2.339, 23.745], [3.444, 4.822, 21.986], [5.192, 7.588, 23.747], [8.694, 3.71, 22.273], [2.32, 4.924, 13.407], [6.945, 1.045, 23.372], [3.443, 10.072, 21.986], [-0.255, 6.709, 17.893], [3.61, 3.627, 15.421], [5.193, 8.96, 22.275], [5.048, 4.604, 18.07], [6.939, 2.298, 21.788], [3.456, 8.661, 18.207], [5.407, 9.942, 18.748], [8.695, 5.148, 23.799], [8.892, 8.964, 20.107], [6.945, 4.825, 21.983], [2.134, 9.333, 15.882], [8.586, 2.742, 14.913], [5.72, 2.752, 17.402], [1.93, 1.348, 16.563], [8.173, 4.659, 14.146], [8.331, 6.039, 15.744], [5.744, 9.606, 16.686], [7.601, 1.812, 13.791], [7.471, 6.667, 12.995], [2.021, 6.588, 15.572], [7.11, 8.438, 13.164], [7.147, 0.475, 18.682], [6.716, 3.198, 13.067], [1.985, 0.64, 13.759], [1.512, 6.206, 19.636], [8.425, 8.927, 16.046], [6.887, 2.458, 19.412], [6.666, 7.468, 16.31], [-0.122, 2.143, 16.084], [8.687, 9.792, 18.03], [3.893, 0.677, 18.046]]}, "run_times": ["melt and quench of 2 cells with the learned potential PET-MAD, 64 runs (164 atoms): 2,341 to 5,345 s each on 4 vCPUs (AMD EPYC, Intel Xeon).", "r²SCAN relaxation, 128 runs (164 atoms): 129 to 1,800 s each on 16 vCPUs (AMD EPYC, Intel Xeon).", "HSE06 single point, 4 runs (164 atoms): 453 to 1,175 s each on 16 vCPUs (AMD EPYC, Intel Xeon)."]}